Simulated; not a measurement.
{"formula": "Fe2TiO4", "space_group": "C2/c", "property": "lattice thermal conductivity", "of": {"temperature_K": 600}, "method": {"name": "the phonons' Boltzmann equation with three-phonon, four-phonon and isotope scattering but none by spins, and wave-like tunnelling between branches, on forces from r²SCAN+U", "program": "The DFT code, phono3py 4.13 and FourPhonon 1.3, with our own scripts for the force constants", "known_error": "In our tests near 300 K, some in PBEsol, crystals that were too anharmonic for this method or had imaginary modes came out at 0.3 to 4 times the measured value."}, "notes": ["The crystal is taken as perfectly ordered, and any mixing of its elements on one kind of site, as in a solid solution, would usually lower the conductivity, and greatly if their masses differ widely.", "The forces are those of the ferrimagnetic state that was calculated, at 0 K. Heat that the spins carry is left out, and so is their scattering of phonons. That scattering would lower the lattice's part, above all where the spins are disordered. In our test at 300 K, MnF₂, MnO and MnTe, and NiO and Fe₂O₃ with a U, came out at 0.7 to 1.4 times their measured conductivities, but Cr₂O₃ at 3.4 times.", "An element's sites are numbered in the order in which the structure lists them.", "Wavevectors q are in the reciprocal axes of the conventional cell.", "The remaining notes are on the crystal's structure and ground state.", "In our tests on oxides, the gap in r²SCAN with a U missed measured ones by 0.5 eV on average, and was about as often too wide as too narrow.", "r²SCAN+U can choose the wrong magnetic order, or give one to a crystal that really has none."], "caution": "Some of these results are doubtful; see the notes after them.", "values": {"conductivity_W_per_m_K": null}, "structure": {"cell": {"a": 10.361, "b": 6.146, "c": 10.282, "beta": 106.91}, "sites": [["Fe", "4a", 0, 0, 0], ["Fe", "4c", 0.25, 0.25, 0], ["Fe", "8f", 0.1842, 0.2514, 0.3078], ["Ti", "4b", 0, 0.5, 0], ["Ti", "4e", 0, 0.7635, 0.25], ["O", "8f", 0.1083, 0.2592, 0.1032], ["O", "8f", 0.1094, 0.4828, 0.8736], ["O", "8f", 0.1114, 0.2752, 0.6215], ["O", "8f", 0.1178, 0.0326, 0.8598]], "relaxed_in": "r²SCAN+U (U = 2.5 eV on Fe and 1.4 eV on Ti)", "starting_structure": "a calculated one from the Materials Project"}, "ground_state": {"method": "r²SCAN+U", "program": "dft", "energy_above_hull_meV_per_atom": 9, "magnetic_order": "ferrimagnetic"}, "notes_on_the_results": {"notes": ["Those differ slightly, which adds to the error of any difference between the runs, and can by itself fail a check.", "The conductivity isn't settled, since at 600 K the calculated widths of its phonons are on average 9.3% of their frequencies, and we trust this perturbation theory only up to 8%. The fitted force constants give no imaginary phonon.", "The solution itself came to 2.35 W/(m K), as a mean over directions. That and the figures below may be far off, and count as no values. In our tests, crystals that were too anharmonic mostly came out at 0.4 to 0.9 times their measured conductivities, but CuI at 4 times. The force constants were fitted to the forces in 68 randomly displaced supercells, with Born charges found by perturbation theory with PBEsol+U, on the crystal as relaxed in that, with a U of 3.5 eV on Fe.", "By direction, the solution came to 2.31 W/(m K) along a, 2.33 along b and 2.44 along c.", "The heat capacity is 3.47 MJ/(m³ K). In displacements as large as classical thermal motion's, the cubic forces are 26% of the harmonic ones. The strongest bonds set that figure, which says little of a loosely held atom. Over all the modes, most of which carry little heat, the phonons' widths are on average 9.3% of their frequencies. Four-phonon collisions make 16% of the scattering of those that carry the heat.", "Half of the heat is carried by phonons below 58 cm⁻¹, and nine tenths below 205, in a spectrum that reaches 694. Half is carried by free paths of over 10 nm, in modes that hold 0.46% of the heat capacity. Half is carried by phonons that are faster than 3.1 km/s, and half by those that live longer than 2.8 ps. These medians follow whichever modes still carry the heat, so more scattering can raise them.", "By frequency, in steps of 50 cm⁻¹ from zero, the shares of the heat are 32, 46, 6, 6, 4 and 2%, with 5% above 300. By branch, counted from the lowest at each wavevector, the first 6 carry 24, 30, 14, 3, 5 and 4%, and the other 78 together 21%.", "These are the 8 modes with the largest shares of the heat on this mesh of 126 wavevectors, each with its number of equivalent wavevectors, its frequency, speed and lifetime, and their joint share: branch 3 at q = (0, 1/7, 0), ×2, 56 cm⁻¹, 6.8 km/s, 7.1 ps, 6.9%; branch 2 at q = (0, 1/7, 1/3), ×4, 50 cm⁻¹, 3.4 km/s, 6.5 ps, 4.1%; branch 2 at q = (0, 1/7, 0), ×2, 29 cm⁻¹, 3.6 km/s, 14 ps, 3.8%; branch 3 at q = (1/3, 0, 0), ×2, 80 cm⁻¹, 6.2 km/s, 2.9 ps, 3.7%; branch 2 at q = (1/3, 1/7, 0), ×4, 50 cm⁻¹, 3.3 km/s, 6.4 ps, 3.7%; branch 1 at q = (0, 1/7, 1/3), ×4, 39 cm⁻¹, 3.5 km/s, 4.7 ps, 3.1%; branch 2 at q = (1/3, 0, −1/3), ×2, 49 cm⁻¹, 3.5 km/s, 7.7 ps, 3.1%; branch 1 at q = (1/3, 1/7, 0), ×4, 37 cm⁻¹, 3.3 km/s, 4.5 ps, 2.6%. The modes nearest Γ also stand for the longer waves that the mesh misses, so their shares, and those of the lowest frequencies, depend on the mesh. The four-phonon rates are sampled at random, so the lifetime and share of a mode that is scattered mostly that way can be far off.", "It would be 11% higher without four-phonon scattering, the same with one isotope of each element, and the same by relaxation times. Tunnelling between modes gives 45% of it, or 1.1 W/(m K), which is left out of the shares of the heat above. Our own correction for the longest sound waves, which phono3py's mesh samples poorly, gives 11% of the conductivity. In grains of 100 nm, whose walls scatter every phonon, it is 2.17 W/(m K), or 92% as much. That includes 1.1 W/(m K) of tunnelling, which was calculated again with the walls' scattering added to the modes' widths. Of the heat in those grains, tunnelling aside, half is carried below 65 cm⁻¹ and nine tenths below 217, and the lowest three branches carry 63%. With tunnelling, the conductivity within such a grain is 2.14 W/(m K) along a, 2.10 along b and 2.29 along c. Tunnelling isn't calculated again for the mean values without four-phonon scattering and with one isotope of each element, but is held at 1.1 W/(m K).", "By the fitted force constants, the lowest optical mode at Γ is 71 cm⁻¹, moving the atoms mostly along a, with 58% of its kinetic energy on Fe (34% on Fe3 and 12% on Fe1), 23% on Ti (22% on Ti1) and 19% on O; and the lowest mode of the waves that double the cell, at q = (0, 0, 1/2), is 44 cm⁻¹, moving the atoms mostly along a, with 55% of its kinetic energy on Fe (32% on Fe3 and 12% on Fe2), 24% on O and 21% on Ti (10% on Ti1 and 10% on Ti2). A mode can be low because its atoms are heavy, so these shares needn't show which atom is held most loosely.", "At 600 K its phonons are strongly damped. Heat then also shifts their frequencies, which is left out, and can change the value by a third or more.", "A separate calculation of its harmonic spectrum, by frozen waves, found no imaginary mode at its own wavevectors.", "The remaining notes are on the crystal's structure and ground state.", "The lowest calculated mixture of competing phases rests on the fitted energy of Fe, with which that metal's compounds are usually off by 0.1 eV for each of its atoms, and seldom by over 0.3. Alloys and other metal-rich compounds of Fe are left out in r²SCAN+U, and one of them might lower the mixture."]}, "run_times": {"this_property": ["Drawing of randomly displaced supercells: 3 s on 4 vCPUs (AMD EPYC).", "r²SCAN+U single point, 69 runs (spin-polarised): from 90 s (84 atoms, 2×2×2 k-mesh) to 34 min (140 atoms, 6 k-points) on 16 vCPUs, summing to 11 h.", "r²SCAN+U single point, with its SCF unconverged, 4 runs (spin-polarised): from 18 min (84 atoms, 2×2×2 k-mesh) to 40 min (112 atoms, 6 k-points) on 16 vCPUs (Intel Xeon), summing to 2.0 h.", "r²SCAN+U single point, 4 runs (spin-polarised): from 28 min (112 atoms, 6 k-points) to 61 min (84 atoms, 2×2×2 k-mesh) on 32 vCPUs, summing to 2.7 h.", "r²SCAN+U single point, unfinished (140 atoms, 2×2×2 k-mesh, spin-polarised): 5.0 h on 16 vCPUs (Intel Xeon).", "PBEsol+U single point, 2 runs (28 atoms, 36 k-points, spin-polarised): 43 to 58 s each on 4 vCPUs (Intel Xeon).", "PBEsol+U single point (28 atoms, 120 k-points, spin-polarised): 34 s on 16 vCPUs (Intel Xeon).", "PBEsol+U search for the lowest filling of the orbitals (28 atoms, 15 k-points, spin-polarised, light settings): 4.0 min on 4 vCPUs (Intel Xeon).", "PBEsol+U relaxation (28 atoms, 36 k-points, spin-polarised, 6 steps): 22 s on 16 vCPUs (Intel Xeon).", "PBEsol+U single point with band energies, 3 runs (28 atoms, 120 k-points, spin-polarised): from 31 s (bands at 15 k-points) to 80 s (bands at 53 k-points) on 16 vCPUs (Intel Xeon), summing to 2.7 min.", "PBEsol+U DFPT permittivity and Born charges with their ground state (28 atoms, 75 k-points, further k-points of its own for the field's response, spin-polarised): 8.5 min on 16 vCPUs (Intel Xeon).", "phono3py and FourPhonon, phonon Boltzmann transport with three-phonon scattering and randomly sampled four-phonon processes, after a fit of force constants to given forces (28 atoms, 126 three-phonon q-points): 7.0 min on 16 vCPUs (AMD EPYC).", "Together these used 382 vCPU-hours."]}}